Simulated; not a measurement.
{"fragment": "Mo(CH2CCH2)", "formula": "MoC3H4", "face": "Mo(111)", "about": "Part of a network of reactions for the thermal atomic layer deposition of Mo on itself. The slab was cut from the crystal at rev-vdW-DF2's lattice (a = 3.149 Å), and is 9.7 Å thick, with its lowest 50% of atoms held. In rev-vdW-DF2 its surface energy is 8% above that of the lowest face that was tried, (110). In rev-vdW-DF2's tests of this slab with Cl, CO and an adatom, a finer k-mesh than the energies' moved an energy of adsorption by up to 0.03 eV (1.5%), a wider cell (where the site was the same) by 0.010 eV (0.6%), and more held layers by 0.06 eV (3.7%), where the percentages are of those energies' mean size.", "method": "Plane-wave PAW DFT. rev-vdW-DF2 made the structures and vibrations, from starts that learned potentials proposed, and r²SCAN+rVV10, optB88-vdW and RPBE are single points on those structures. optB88-vdW is close kin to rev-vdW-DF2, so their agreement shows little, and RPBE has no dispersion, so it binds large fragments too weakly. A star marks what is adsorbed. Each fragment is alone in its cell on a clean face, where a film that grows is crowded and rough. Energies are electronic, with no zero-point energy unless they say so. The slab is Mo84, with its lowest 42 atoms held, in a cell of 1.20 nm² by 27.5 Å, with a dipole correction. Its k-mesh is 2×2 shifted for structures and 3×3 shifted for energies, which are extrapolated from a Gaussian smearing of 0.2 eV. Each energy had a search for lower electronic states. rev-vdW-DF2's also tested for a magnet, and the other methods have spin only where it found one. Free molecules and solids were relaxed in rev-vdW-DF2 too, in cells and meshes of their own, and each method has one cutoff for them and the slab. Atoms count as bonded within 1.22 times the sum of their covalent radii plus 0.1 Å, and hollows of different stacking aren't told apart. Wavenumbers are with the slab held still, so by the reduced mass the stretch of a bond to one of its atoms is too low, by up to about half where that atom is much the lighter.", "search": "The learned potential PET-MAD relaxed 112 starts, which were made by docking it at random sites. It then tried 64 changes to the lowest. Another learned potential relaxed 144 more starts. DFT relaxed 5 of the proposed structures.", "known_errors": ["Against 9 binding energies of H, O and small molecules on Ru, Rh and Ir, derived from measurements, the mean absolute error was 0.33 eV (29% of the mean size) in rev-vdW-DF2, 0.49 (43%) in r²SCAN+rVV10, 0.33 (29%) in optB88-vdW and 0.29 (25%) in RPBE. In rev-vdW-DF2, all of them were too strong. RPBE's error is mostly that of NH₃ and two alkanes, which it binds too weakly or not at all. In rev-vdW-DF2, 7 differences between them of over 0.2 eV (0.61 on average) were 25% off, and 100% had the right sign. So rev-vdW-DF2 missed our pass mark (0.2 eV and 25%, with differences under 50% off and 85% right in sign). Trends between faces are barely tested. No measured case had a halogen, a precursor or a large ligand, or was on Mo or a compound.", "In all 26 whole reactions that were checked against tabulated enthalpies (of metal halides, carbonyls and RuO₄), all four methods put the way from the gaseous precursor to the film too far uphill, by a mean 1.6 to 1.9 eV a molecule (47% to 57% of the mean size). Their spread doesn't show this error, and how it's shared among the steps is unknown.", "A random 75 early fragments were searched again, about three times as hard and from another seed. In rev-vdW-DF2 that found a state over 0.1 eV lower (3% of a mean formation energy) in 6 of them, by at most 0.8 eV. The larger ones among them had had about 50 to 65 starts on PET-MAD, where later ones have 112."], "first_starts_that_became_something_else_on_PET-MAD": {"Mo* + CH2CCH2*": 1}, "formation_energy_eV": {"reaction": "Mo(solid) + 3 CH4(g) → Mo(CH2CCH2)* + 4 H2(g)", "rev-vdW-DF2": 2.03, "r²SCAN+rVV10": 2.17, "optB88-vdW": 2.11, "RPBE": 3.08, "range": "1.05 eV, 45% of their mean size (0.14 eV without RPBE)", "signs": "agree"}, "in_rev-vdW-DF2": {"bonded": "Mo to 7 Mo; C to 1 Mo (×3); H to 1 Mo (×2)", "bonds_to_the_slab_Å": {"Mo1–Mo(s)": [2.46, 2.67, 2.67, 2.81, 2.95, 3.18, 3.18], "C2–Mo(s)": [2.41], "H4–Mo(s)": [2.17], "C5–Mo(s)": [2.21], "C6–Mo(s)": [2.41], "H7–Mo(s)": [2.17]}, "own_bonds_Å": {"Mo1–C2": 2.34, "C2–H3": 1.1, "C2–H4": 1.13, "Mo1–C5": 2.24, "C2–C5": 1.44, "Mo1–C6": 2.34, "C5–C6": 1.44, "C6–H7": 1.12, "C6–H8": 1.1}, "bader_charge_e": -0.74, "bader_charges_e": {"Mo1": 0.35, "C2": -0.35, "H3": 0.02, "H4": -0.01, "C5": -0.42, "C6": -0.35, "H7": -0.01, "H8": 0.02}, "work_function_eV": {"clean": 4.27, "with_it": 4.11}, "d_band_centre_of_the_bonded_atoms_when_clean_eV": -0.17, "largest_move_of_a_slab_atom_Å": 0.2, "wavenumbers_cm-1": "103 147 201 210 245 251 322 360 453 535 656 705 919 942 944 972 1113 1235 1390 1396 2670 2684 2953 2955", "poses_and_their_eV_above_it_on_the_structures_mesh": [["Mo to 7 Mo; C to 1 Mo (×3); H to 1 Mo (×2)", 0.0], ["Mo to 7 Mo; C to 1 Mo (×3); H to 1 Mo (×2)", 0.02], ["Mo to 7 Mo; C to 2 Mo (×2)", 0.17], ["Mo to 7 Mo; C to 2 Mo (×2); C to 1 Mo", 0.3], ["Mo to 7 Mo; C to 1 Mo; C to 2 Mo (×2)", 0.39]], "structure_Å": "Mo1 0.00 0.00 0.92; C2 -0.63 -1.93 2.09; H3 -0.79 -1.61 3.13; H4 -1.33 -2.77 1.82; C5 0.71 -2.04 1.55; C6 1.69 -1.13 2.09; H7 2.76 -1.36 1.83; H8 1.62 -0.77 3.13; Mo(s) -0.08 0.25 -1.52; Mo(s) -2.64 0.79 -0.68; Mo(s) 0.76 -2.20 -0.65; Mo(s) 1.59 2.24 -0.68; Mo(s) -0.93 2.67 0.07; Mo(s) 2.54 -0.07 0.10; Mo(s) -1.95 -1.62 0.10"}, "run_times": ["a search for a fragment's poses with the learned potential PET-MAD (92 atoms): 533 s on 16 vCPUs (AMD EPYC).", "relaxations with a learned potential, and not DFT (92 atoms): 28 s on one shared H100.", "rev-vdW-DF2 relaxation of a slab, 6 runs (84 to 92 atoms): 71 to 922 s each on 16 vCPUs (AMD EPYC, Intel Xeon).", "rev-vdW-DF2 single point on a slab, with a search for lower electronic states, 3 runs (84 to 92 atoms): 73 to 623 s each on 16 vCPUs (AMD EPYC, Intel Xeon).", "r²SCAN+rVV10 single point on a slab, with a search for lower electronic states, 2 runs (84 to 92 atoms): 220 to 332 s each on 16 vCPUs (AMD EPYC).", "optB88-vdW single point on a slab, with a search for lower electronic states, 2 runs (84 to 92 atoms): 70 to 93 s each on 16 vCPUs (AMD EPYC).", "RPBE single point on a slab, with a search for lower electronic states, 2 runs (84 to 92 atoms): 80 to 95 s each on 16 vCPUs (AMD EPYC).", "rev-vdW-DF2 force constants of an adsorbate by finite differences in the DFT code, 2 runs (92 atoms): 979 to 1,869 s each on 16 vCPUs (Intel Xeon)."]}